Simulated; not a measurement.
{"formula": "YFe4Zn", "space_group": "F-43m", "property": "optical response and colour of a metal", "method": {"name": "r²SCAN", "program": "dft", "known_error": "In our tests on 21 metals, its reflectance near 633 nm missed the measured one by 4 percentage points in the median, but by 19 to 28 in copper, TiN and AuAl₂, and in an earlier test by 38 in VN."}, "notes": ["The spectrum is that of independent particles, without local fields or spin–orbit coupling. The free electrons' damping isn't calculated, but taken as 0.1 eV. The transitions between bands are smeared by 0.1 eV, and their lifetimes, which would smooth peaks and dips, are left out.", "A reflectance is a flat surface's at normal incidence, and the colour is that of its mirror reflection in daylight. They and ε are means over polarisations. The film is free-standing and has that mean ε, and the sunlight is AM1.5G. The sphere is far smaller than the wavelength, and a value for a range is a mean over photon energy.", "These are the figures of the magnetic order that is given, and can change much with that order. The plasma energy and colour can be far off if the moments are false.", "The lowest plasmon is taken as the first energy at which ε₁ rises through zero with an ε₂ under 2, or under 5 if that zero is sharp. The strongest peak of energy loss can lie far higher. Over 8 eV ε₁ often grazes zero, so the plasmon can be many eV wide, and another zero could have counted. Its energy hasn't been tested against measurement.", "The remaining notes are on the crystal's structure and ground state.", "r²SCAN puts the magnetic metals Cr, Fe and Co too low in energy beside many of their compounds, so one that has been made can seem unstable, most of all where that element is among its competing phases.", "r²SCAN can give a metal moments that are too large, or that the real one lacks, and can choose the wrong order."], "values": {"unscreened_plasma_energy_of_free_electrons_eV": 3.46, "lowest_plasmon_eV": 10.52, "interband_onset_eV": null, "reflectance_percent": {"450 nm": 53, "550 nm": 57, "633 nm": 57, "650 nm": 58}, "permittivity_at_633_nm": {"ε1": -3.8, "ε2": 18}, "interband_ε2": {"0.5 eV": 82, "0.75 eV": 66, "1 eV": 61, "1.25 eV": 30, "1.5 eV": 29, "2 eV": 18, "3 eV": 12, "5 eV": 9.6}, "plasmonic_quality_−ε1/ε2_at_633_nm": 0.21, "colour_CIELAB": {"L*": 80, "a*": -1, "b*": 3, "C*": 3}, "sunlight_absorbed_by_an_opaque_piece_percent": 38, "daylight_through_a_10_nm_film_percent": 24, "absorption_of_a_small_sphere_in_water_um2_per_um3": {"400 to 700 nm": 17, "700 to 1350 nm": 4.6}, "mean_interband_ε2_from_800_to_2500_nm": 51}, "structure": {"cell": {"a": 7.095}, "sites": [["Y", "4a", 0, 0, 0], ["Fe", "16e", 0.6247, 0.6247, 0.6247], ["Zn", "4c", 0.25, 0.25, 0.25]], "relaxed_in": "r²SCAN", "starting_structure": "a calculated one from the Alexandria database"}, "ground_state": {"method": "r²SCAN", "program": "dft", "energy_above_hull_meV_per_atom": 184, "magnetic_order": "ferromagnetic"}, "notes_on_the_results": {"notes": ["The mean ε₁ first rises through zero at 0.38 eV, but with an ε₂ of 86 that is too damped to count as a plasmon. The lowest zero that is sharp, or has little loss, is the plasmon at 10.52 eV.", "Up to 8 eV, the mean ε₂ of the transitions between bands has local peaks of 83 at 0.5 eV and 9.9 at 4.9 eV. It is already over 1 at 0.3 eV, the lowest energy that is looked at, so no onset is given. A clear window, in which it stays under 1 just above the plasmon, is looked for only where the plasmon lies under 5 eV.", "The absorption of a small sphere of it in water has no strong, clear peak between 0.5 and 5 eV, but rises to 53 μm² per μm³ by 5 eV. The sphere's plasmon needs ε₁ near −3.5 and a small ε₂."]}, "run_times": {"this_property": ["r²SCAN single point with independent-particle optics (6 atoms, 1,024 k-points, 102 bands, k·p interpolation between the k-points, spin-polarised): 91 s on 4 vCPUs (Intel Xeon)."]}}